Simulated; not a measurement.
{"formula": "Ba3TeO6", "space_group": "R-3", "property": "phonon spectrum", "method": {"name": "harmonic phonons by finite displacements in r²SCAN", "program": "The DFT code for the forces and phonopy 4.13 for the interpolation, with our own scripts for the force constants and sums", "known_error": "In our tests of r²SCAN on insulators without moments, the highest optical frequency at Γ, without any longitudinal shift, was typically 1.3% from the measured one (91 crystals) and the entropy at 298 K 1.2% (62), with nine in ten within about 6 and 4%, but one soft polar mode was 30% too low."}, "notes": ["The force constants are from frozen waves at 4 distinct wavevectors, on a superlattice that is at least 14 Å across.", "The LO–TO splitting is from Born charges and ε∞ found by perturbation theory with r²SCAN.", "The sums over the modes are given whether or not the crystal survives to each temperature, and leave out anharmonicity and thermal expansion.", "An instability between the calculated wavevectors could be missed, as could a weak one to a uniform strain.", "The Debye temperature is that of a Debye spectrum with the same mean frequency, and can lie far from the usual one, which rests on the sound waves.", "The dispersion's lines are in the reciprocal axes of the conventional cell, and run from Γ up to the wave that doubles the primitive cell. A point with * is interpolated, which is least sure for the lowest branches, and can make a real mode imaginary. At ζ = 0 the longitudinal modes have their shift for that direction.", "Wavevectors q are in the reciprocal axes of the conventional cell.", "The values leave out spin–orbit coupling.", "The remaining notes are on the crystal's structure and ground state.", "The gap in r²SCAN is typically 20 to 30% too narrow, by our tests."], "caution": "The crystal's structure or ground state is in some doubt; see the notes after the results.", "values": {"has_imaginary_modes": false, "highest_frequency_cm-1": 667, "optical_frequencies_at_gamma_cm-1": [75, 75, 76, 84, 88, 88, 94, 96, 96, 101, 108, 108, 120, 139, 139, 145, 147, 147, 156, 161, 161, 167, 167, 176, 176, 178, 215, 270, 270, 295, 295, 300, 305, 372, 378, 378, 378, 386, 387, 387, 406, 412, 412, 418, 418, 504, 504, 547, 559, 559, 565, 565, 566, 575, 575, 655, 664], "frequencies_at_zone_boundary_cm-1": {"q = (1/2, 0, 1/2)": [43, 45, 53, 56, 71, 78, 81, 85, 90, 92, 92, 96, 99, 105, 112, 112, 133, 136, 146, 151, 154, 161, 162, 163, 166, 167, 175, 179, 190, 212, 267, 279, 282, 293, 301, 307, 376, 378, 380, 382, 384, 389, 407, 411, 412, 415, 434, 437, 521, 523, 528, 535, 558, 564, 566, 571, 615, 627, 657, 665], "q = (0, 1/2, 1)": [52, 58, 58, 60, 63, 66, 76, 81, 82, 87, 99, 103, 104, 112, 119, 121, 128, 132, 147, 149, 153, 158, 159, 162, 166, 166, 170, 173, 179, 210, 263, 273, 277, 287, 306, 310, 371, 378, 381, 382, 385, 390, 399, 409, 420, 426, 432, 447, 512, 515, 541, 542, 559, 559, 564, 572, 611, 630, 658, 666], "q = (0, 0, 3/2)": [56, 56, 61, 61, 76, 87, 87, 87, 87, 91, 91, 104, 104, 110, 121, 121, 121, 140, 145, 145, 146, 158, 158, 159, 159, 161, 167, 167, 175, 207, 267, 267, 280, 280, 305, 310, 372, 378, 381, 381, 383, 383, 421, 424, 428, 428, 432, 432, 521, 521, 528, 528, 547, 583, 583, 596, 596, 606, 660, 667]}, "dispersion_cm-1": {"(ζ, 0, 0)": {"ζ = 0": [0, 0, 0, 75, 75, 76, 84, 88, 88, 94, 96, 97, 101, 108, 108, 120, 139, 139, 145, 147, 154, 156, 161, 167, 167, 176, 176, 178, 203, 215, 270, 270, 295, 295, 300, 305, 372, 378, 378, 386, 387, 387, 406, 412, 412, 416, 418, 450, 504, 504, 547, 559, 565, 565, 566, 570, 575, 646, 655, 664], "ζ = 3/4*": [46, 50, 55, 63, 67, 74, 81, 86, 88, 92, 99, 101, 105, 107, 111, 122, 127, 131, 147, 153, 155, 157, 161, 162, 164, 166, 169, 169, 181, 209, 267, 272, 280, 287, 304, 308, 373, 379, 380, 381, 382, 388, 405, 414, 419, 426, 431, 442, 517, 520, 528, 539, 548, 568, 576, 580, 611, 619, 658, 666], "ζ = 3/2": [52, 58, 58, 60, 63, 66, 76, 81, 82, 87, 99, 103, 104, 112, 119, 121, 128, 132, 147, 149, 153, 158, 159, 162, 166, 166, 170, 173, 179, 210, 263, 273, 277, 287, 306, 310, 371, 378, 381, 382, 385, 390, 399, 409, 420, 426, 432, 447, 512, 515, 541, 542, 559, 559, 564, 572, 611, 630, 658, 666]}, "(ζ, ζ, 0)": {"ζ = 0": [0, 0, 0, 75, 75, 76, 84, 88, 88, 94, 96, 97, 101, 108, 108, 120, 139, 139, 145, 147, 154, 156, 161, 167, 167, 176, 176, 178, 203, 215, 270, 270, 295, 295, 300, 305, 372, 378, 378, 386, 387, 387, 406, 412, 412, 416, 418, 450, 504, 504, 547, 559, 565, 565, 566, 570, 575, 646, 655, 664], "ζ = 1/3*": [37, 46, 64, 68, 69, 72, 77, 82, 86, 88, 97, 99, 102, 105, 117, 123, 126, 131, 148, 152, 157, 160, 161, 163, 166, 168, 171, 172, 187, 211, 265, 273, 281, 289, 305, 309, 371, 379, 380, 382, 384, 390, 403, 408, 418, 424, 427, 448, 512, 522, 530, 543, 557, 562, 567, 575, 605, 633, 658, 665], "ζ = 1/2": [52, 58, 58, 60, 63, 66, 76, 81, 82, 87, 99, 103, 104, 112, 119, 121, 128, 132, 147, 149, 153, 158, 159, 162, 166, 166, 170, 173, 179, 210, 263, 273, 277, 287, 306, 310, 371, 378, 381, 382, 385, 390, 399, 409, 420, 426, 432, 447, 512, 515, 541, 542, 559, 559, 564, 572, 611, 630, 658, 666]}, "(0, 0, ζ)": {"ζ = 0": [0, 0, 0, 75, 75, 77, 84, 88, 88, 94, 96, 96, 101, 108, 108, 120, 139, 139, 147, 147, 154, 161, 161, 167, 167, 176, 176, 178, 195, 215, 270, 270, 295, 295, 301, 305, 378, 378, 378, 386, 387, 387, 405, 412, 412, 418, 418, 434, 504, 504, 553, 559, 559, 565, 565, 575, 575, 645, 655, 664], "ζ = 3/4*": [34, 34, 53, 66, 66, 77, 84, 84, 89, 93, 93, 94, 104, 105, 105, 129, 129, 136, 147, 147, 153, 163, 163, 166, 166, 168, 168, 170, 182, 210, 273, 273, 285, 285, 304, 306, 376, 379, 379, 382, 385, 385, 405, 412, 412, 431, 432, 432, 515, 515, 536, 536, 549, 569, 569, 596, 596, 623, 657, 667], "ζ = 3/2": [56, 56, 61, 61, 76, 87, 87, 87, 87, 91, 91, 104, 104, 110, 121, 121, 121, 140, 145, 145, 146, 158, 158, 159, 159, 161, 167, 167, 175, 207, 267, 267, 280, 280, 305, 310, 372, 378, 381, 381, 383, 383, 421, 424, 428, 428, 432, 432, 521, 521, 528, 528, 547, 583, 583, 596, 596, 606, 660, 667]}}, "density_of_states": {"bin_width_cm-1": 40, "percent_of_modes": [1, 10, 15, 11, 12, 2, 4, 6, 0, 10, 9, 1, 3, 6, 5, 3, 3]}, "mean_frequency_cm-1": 284, "mean_frequency_by_element_cm-1": {"Ba": 106, "Te": 246, "O": 380}, "debye_temperature_of_the_mean_frequency_K": 546, "widest_gap_cm-1": 61, "branch_groups": [{"branches": 30, "range_cm-1": [0, 215], "kinetic_energy_percent": {"Ba": 59, "O": 28, "Te": 13}}, {"branches": 6, "range_cm-1": [263, 310], "kinetic_energy_percent": {"O": 98}}, {"branches": 6, "range_cm-1": [371, 391], "kinetic_energy_percent": {"O": 82, "Te": 17}}, {"branches": 6, "range_cm-1": [399, 450], "kinetic_energy_percent": {"O": 90}}, {"branches": 10, "range_cm-1": [504, 646], "kinetic_energy_percent": {"O": 94}}, {"branches": 2, "range_cm-1": [655, 667], "kinetic_energy_percent": {"O": 99}}], "zero_point_energy_meV_per_atom": 52.9, "vibrational_free_energy_meV_per_atom": {"50 K": 52, "100 K": 49, "200 K": 35, "298 K": 12, "600 K": -96, "1000 K": -297}, "vibrational_entropy_J_per_K_mol_atoms": {"50 K": 3.0, "100 K": 8.7, "200 K": 18.5, "298 K": 26.1, "600 K": 41.8, "1000 K": 54.1}, "isochoric_heat_capacity_J_per_K_mol_atoms": {"50 K": 5.5, "100 K": 11.0, "200 K": 17.4, "298 K": 20.6, "600 K": 23.7, "1000 K": 24.5}, "isochoric_specific_heat_at_298_K_J_per_g_K": 0.324, "mean_on_site_force_constant_N_per_m": {"Ba": 109, "Te": 661, "O": 162}, "rms_displacement_along_one_axis_at_298_K_Å": {"Ba": 0.097, "Te": 0.078, "O": 0.11}, "rms_displacement_along_one_axis_at_0_K_Å": {"Ba": 0.038, "Te": 0.031, "O": 0.062}, "rms_displacement_by_axis_at_298_K_Å": {"Ba": {"c": 0.101, "perpendicular to c": 0.095}, "Te": {"c": 0.079, "perpendicular to c": 0.078}, "O": {"c": 0.114, "perpendicular to c": 0.109}}}, "structure": {"cell": {"a": 10.361, "c": 12.096}, "sites": [["Ba", "18f", 0.0352, 0.2686, 0.211], ["Te", "3a", 0, 0, 0], ["Te", "3b", 0, 0, 0.5], ["O", "18f", 0.0237, 0.1635, 0.9062], ["O", "18f", 0.0223, 0.1671, 0.4102]], "relaxed_in": "r²SCAN", "starting_structure": "a calculated one from the Alexandria database"}, "ground_state": {"method": "r²SCAN", "program": "dft", "energy_above_hull_meV_per_atom": 82, "magnetic_order": "none"}, "notes_on_the_results": {"notes": ["The optical frequencies at Γ are without the shift of the longitudinal modes, which takes none above the highest.", "The zone's boundary is listed only where a wave doubles the cell. The softest mode there has 72% of its kinetic energy on Ba, 17% on Te and 12% on O.", "The remaining notes are on the crystal's structure and ground state.", "The crystal lies 82 meV per atom above another structure of this formula, one built by analogy with a form of Sr₃TeO₆, in space group P-1."]}, "run_times": {"this_property": ["r²SCAN single point (20 atoms, 4×4×4 k-mesh): 30 s on 4 vCPUs (Intel Xeon).", "r²SCAN single point, 95 runs: from 10 s (20 atoms, 4×4×4 k-mesh) to 81 s (40 atoms, 32 k-points) on 16 vCPUs (Intel Xeon), summing to 48 min.", "r²SCAN DFPT permittivity and Born charges with their ground state (20 atoms, 32 k-points, further k-points of its own for the field's response): 20 s on 16 vCPUs (Intel Xeon).", "phonopy, phonon spectrum and thermal properties from given force constants (20 atoms): 4 s on 4 vCPUs (AMD EPYC).", "phonopy, phonon density of states from given force constants (20 atoms): 3 s on 4 vCPUs (AMD EPYC).", "phonopy, phonon dispersion from given force constants (20 atoms): 2 s on 4 vCPUs (AMD EPYC).", "Together these used 13 vCPU-hours."]}}